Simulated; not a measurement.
{"material": "ScPt₃ on BeTe(110)", "family": "metallic compounds on III–V and II–VI semiconductors", "design": {"semiconductor": "BeTe", "face": "(110)", "contact": "ScPt3"}, "name": "ScPt₃ on BeTe(110)", "semiconductor": "BeTe", "semiconductor_face": "(110)", "contact": "ScPt3", "contact_structure": "relaxed from COD 1523300", "contact_space_group": "Pm-3m", "spin": "none, so any magnetic order is left out", "terminating_element": null, "segregated_element": null, "method": "Periodic cells of alternating semiconductor and contact, each with two interfaces and its own orientation of the contact, which takes the strain. The learned potential PET-MAD chose each cell's endings and arrangement. Our DFT code then relaxed all but the semiconductor's middle in r²SCAN (PAW, 480 eV). A barrier joins r²SCAN's Fermi level to the bulk's HSE06 band edges through the electrostatic potential in that middle, with spin–orbit coupling in the valence edge. It and the interface energy are means of the cell's two interfaces. The interface energy is against the bulk semiconductor and the strained contact, whose strain energy is the learned potential's, at the chemical potentials given, which are in the middle of any range that is left free, and against the pure element for any added atoms. That with no reservoir has each cell at the potentials that favour it least, of those that the two crystals allow. A relaxation has settled once its forces are under 0.12 eV/Å and the next step promises under 0.03 eV, or once they are under 0.35 eV/Å and two steps have gained under 0.03 eV.", "check_against_measurements": {"summary": "This method failed its comparison with measurements on such contacts. Against 47 published barriers of cleanly laid contacts on III–V crystals, nearly all pure metals and two on an antimony-covered face, it was 0.30 eV off (root mean square), and 0.19 eV too low on average. The difference between two contacts on one crystal was 0.22 eV off, which is worse than the 0.17 eV of predicting none, though the difference between two semiconductors under one metal did beat that. These compounds, the ordered alloys and interface energies are unchecked. So these values are this method's, and aren't known to be a real contact's.", "properties": {}}, "notes": ["every interface is clean and at 0 K; the search lets the outer 3 to 4 Å of each crystal mix, which for a reactive metal can take up most or all of the contact, as that may be only 11 Å thick", "the search is short and can miss the lowest arrangement, and the barriers have no image lowering or band bending", "the k-mesh is shifted to leave out the zone's centre, so states at a band's very edge aren't sampled; a negative barrier means that the Fermi level lies in the band, and its size is rough", "VASP supplied the band edges' small steps from the k-mesh to the true extrema, and the spin–orbit shift", "the comparison with measurements above has no II–VI crystal; in a separate one, electron barriers on ZnS, ZnTe and CdTe were nearly 0.4 eV too low"], "caution": "Some of these results are doubtful; see the notes after them.", "electron_barrier_eV": 1.86, "hole_barrier_eV": 0.55, "hse06_band_gap_eV": 2.41, "interface_energy_J_per_m2": 0.71, "interface_energy_with_no_reservoir_J_per_m2": 1.78, "values_are": "means over the cells", "cells_without_a_result": 0, "barrier_standard_error_eV": 0.21, "barrier_standard_error_is": "from these cells' scatter", "chemical_potentials_against_the_elements_eV": {"Be": -0.47, "Te": -0.47, "Sc": -2.26, "Pt": -0.75}, "cells": [{"contact_face": "(110)", "contact_strains_percent": [0.6, 0.6], "area_angstrom2": 45.3, "formula": "Be24Pt24Sc10Te28", "electron_barrier_eV": 1.66, "hole_barrier_eV": 0.75, "interface_energy_J_per_m2": 0.6, "k_mesh": [4, 4, 1], "largest_force_eV_per_angstrom": 0.05, "relaxation_settled": true, "thickest_mixed_layer_angstrom": 0.0, "contact_atoms": 34, "contact_atoms_over_3.6_angstrom_from_the_semiconductors": 20, "structure_from_the_learned_potential": {"lattice_angstrom": [[4.002, 5.66, 0.0], [-4.002, 5.66, 0.0], [2.155, -2.563, 39.41]], "species": ["Sc", "Sc", "Pt", "Pt", "Pt", "Pt", "Pt", "Pt", "Sc", "Sc", "Te", "Te", "Be", "Be", "Te", "Te", "Te", "Te", "Be", "Be", "Be", "Be", "Te", "Te", "Te", "Te", "Be", "Be", "Te", "Te", "Be", "Be", "Te", "Te", "Be", "Be", "Te", "Te", "Be", "Be", "Te", "Te", "Be", "Be", "Te", "Te", "Be", "Be", "Te", "Te", "Be", "Be", "Te", "Te", "Be", "Be", "Be", "Be", "Te", "Te", "Te", "Te", "Sc", "Sc", "Pt", "Pt", "Pt", "Pt", "Pt", "Pt", "Pt", "Pt", "Sc", "Sc", "Pt", "Pt", "Pt", "Pt", "Pt", "Pt", "Sc", "Sc", "Pt", "Pt", "Pt", "Pt"], "cartesian_positions_angstrom": [[-0.17, 1.859, -17.645], [-0.17, 7.52, -17.643], [-0.141, 4.682, -17.658], [-0.141, 10.342, -17.658], [-2.204, 6.073, -16.247], [1.8, 6.072, -16.247], [1.823, 3.308, -16.212], [-2.177, 3.308, -16.211], [-0.16, 10.396, -14.912], [-0.16, 4.745, -14.912], [2.592, 7.485, -14.159], [-1.412, 7.486, -14.158], [1.976, 8.509, -11.968], [-2.027, 8.51, -11.967], [-0.002, 4.276, -11.982], [-0.002, 9.936, -11.981], [-1.998, 7.064, -10.008], [2.007, 7.064, -10.008], [0.008, 5.679, -9.979], [0.008, 11.337, -9.978], [-1.999, 8.489, -8.002], [2.003, 8.489, -8.002], [0.003, 4.241, -8.002], [0.002, 9.9, -8.0], [-2.001, 7.075, -6.004], [2.001, 7.075, -6.004], [-4.002, 5.66, -6.004], [0.0, 5.66, -6.004], [0.0, 9.905, -4.002], [0.0, 4.245, -4.002], [-2.001, 8.49, -4.002], [-2.001, 2.83, -4.002], [-2.001, 7.075, -2.001], [2.001, 7.075, -2.001], [0.0, 0.0, -2.001], [0.0, 5.66, -2.001], [0.0, 9.905, 0.0], [0.0, 4.245, 0.0], [2.001, 2.83, 0.0], [-2.001, 2.83, 0.0], [-2.001, 7.075, 2.001], [2.001, 7.075, 2.001], [-4.002, 5.66, 2.001], [0.0, 5.66, 2.001], [0.0, 9.905, 4.002], [0.0, 4.245, 4.002], [2.001, 2.83, 4.002], [-2.001, 2.83, 4.002], [-2.001, 7.075, 6.004], [2.001, 7.075, 6.004], [-4.002, 5.66, 6.004], [0.0, 5.66, 6.004], [-0.001, 4.235, 7.981], [-0.003, 9.893, 7.979], [-2.005, 8.478, 8.029], [1.999, 8.479, 8.029], [-0.004, 5.745, 9.881], [-0.004, 11.403, 9.88], [-2.006, 7.113, 10.085], [1.998, 7.114, 10.084], [-0.008, 9.894, 11.883], [-0.008, 4.234, 11.883], [-2.006, 7.78, 13.227], [1.996, 7.78, 13.228], [1.993, 5.016, 13.4], [-2.01, 5.016, 13.4], [-0.007, 0.743, 14.686], [-0.007, 6.403, 14.686], [-0.008, 3.535, 14.772], [-0.008, 9.195, 14.772], [1.993, 7.765, 16.087], [-2.009, 7.765, 16.088], [-2.008, 4.955, 16.204], [1.994, 4.955, 16.205], [-0.01, 6.372, 17.552], [-0.01, 0.711, 17.552], [-0.009, 3.531, 17.562], [-0.009, 9.191, 17.562], [-2.01, 4.957, 18.983], [1.993, 4.957, 18.983], [1.995, 7.779, 18.933], [-2.007, 7.779, 18.933], [-0.001, 3.538, 20.368], [-0.001, 9.198, 20.368], [0.0, 0.697, 20.38], [0.0, 6.357, 20.38]]}, "structure_relaxed_in_r2scan": {"lattice_angstrom": [[4.002, 5.66, 0.0], [-4.002, 5.66, 0.0], [2.166, -2.534, 39.376]], "species": ["Sc", "Sc", "Pt", "Pt", "Pt", "Pt", "Pt", "Pt", "Sc", "Sc", "Te", "Te", "Be", "Be", "Te", "Te", "Te", "Te", "Be", "Be", "Be", "Be", "Te", "Te", "Te", "Te", "Be", "Be", "Te", "Te", "Be", "Be", "Te", "Te", "Be", "Be", "Te", "Te", "Be", "Be", "Te", "Te", "Be", "Be", "Te", "Te", "Be", "Be", "Te", "Te", "Be", "Be", "Te", "Te", "Be", "Be", "Be", "Be", "Te", "Te", "Te", "Te", "Sc", "Sc", "Pt", "Pt", "Pt", "Pt", "Pt", "Pt", "Pt", "Pt", "Sc", "Sc", "Pt", "Pt", "Pt", "Pt", "Pt", "Pt", "Sc", "Sc", "Pt", "Pt", "Pt", "Pt"], "cartesian_positions_angstrom": [[-0.172, 1.863, -17.668], [-0.172, 7.523, -17.668], [-0.162, 4.68, -17.661], [-0.162, 10.34, -17.661], [-2.216, 6.087, -16.24], [1.787, 6.087, -16.24], [1.824, 3.296, -16.192], [-2.179, 3.296, -16.192], [-0.152, 10.424, -14.924], [-0.152, 4.766, -14.924], [2.601, 7.481, -14.146], [-1.402, 7.481, -14.145], [1.983, 8.516, -11.943], [-2.019, 8.516, -11.943], [0.008, 4.27, -11.982], [0.008, 9.93, -11.982], [-1.999, 7.068, -9.993], [2.003, 7.068, -9.993], [0.004, 5.675, -9.986], [0.004, 11.335, -9.986], [-2.001, 8.492, -8.0], [2.001, 8.492, -8.0], [-0.0, 4.246, -8.001], [-0.0, 9.907, -8.001], [-2.001, 7.075, -6.004], [2.001, 7.075, -6.004], [-4.002, 5.66, -6.004], [0.0, 5.66, -6.004], [0.0, 9.905, -4.002], [0.0, 4.245, -4.002], [-2.001, 8.49, -4.002], [-2.001, 2.83, -4.002], [-2.001, 7.075, -2.001], [2.001, 7.075, -2.001], [0.0, 0.0, -2.001], [0.0, 5.66, -2.001], [0.0, 9.905, 0.0], [0.0, 4.245, 0.0], [2.001, 2.83, 0.0], [-2.001, 2.83, 0.0], [-2.001, 7.075, 2.001], [2.001, 7.075, 2.001], [-4.002, 5.66, 2.001], [0.0, 5.66, 2.001], [0.0, 9.905, 4.002], [0.0, 4.245, 4.002], [2.001, 2.83, 4.002], [-2.001, 2.83, 4.002], [-2.001, 7.075, 6.004], [2.001, 7.075, 6.004], [-4.002, 5.66, 6.004], [0.0, 5.66, 6.004], [-0.002, 4.226, 7.987], [-0.001, 9.886, 7.988], [-2.002, 8.472, 8.033], [2.0, 8.472, 8.033], [-0.002, 5.748, 9.86], [-0.002, 11.408, 9.861], [-2.003, 7.093, 10.078], [1.998, 7.093, 10.078], [-0.005, 9.861, 11.936], [-0.005, 4.201, 11.936], [-2.008, 7.76, 13.27], [1.994, 7.76, 13.27], [1.996, 5.031, 13.404], [-2.006, 5.031, 13.404], [-0.007, 0.759, 14.677], [-0.007, 6.419, 14.677], [-0.007, 3.538, 14.711], [-0.007, 9.198, 14.711], [1.993, 7.776, 16.079], [-2.009, 7.776, 16.079], [-2.007, 4.968, 16.188], [1.995, 4.968, 16.188], [-0.005, 6.378, 17.54], [-0.005, 0.718, 17.54], [-0.008, 3.53, 17.521], [-0.008, 9.19, 17.521], [-2.008, 4.961, 18.938], [1.995, 4.961, 18.938], [1.998, 7.79, 18.92], [-2.004, 7.79, 18.92], [0.003, 3.569, 20.343], [0.003, 9.229, 20.343], [0.0, 0.713, 20.354], [-0.0, 6.374, 20.354]]}}, {"contact_face": "(110)", "contact_strains_percent": [0.6, 0.6], "area_angstrom2": 68.0, "formula": "Be36Pt39Sc16Te40", "electron_barrier_eV": 2.07, "hole_barrier_eV": 0.34, "interface_energy_J_per_m2": 0.82, "rough_electron_barriers_at_the_semiconductors_upper_and_lower_faces_from_the_field_in_its_middle_eV": [1.99, 2.15], "k_mesh": [4, 4, 1], "largest_force_eV_per_angstrom": 0.041, "relaxation_settled": true, "thickest_mixed_layer_angstrom": 2.7, "contact_atoms": 55, "contact_atoms_over_3.6_angstrom_from_the_semiconductors": 31, "structure_from_the_learned_potential": {"lattice_angstrom": [[4.002, 5.66, 0.0], [-8.005, 5.66, 0.0], [-5.227, -0.26, 40.276]], "species": ["Sc", "Sc", "Pt", "Pt", "Pt", "Sc", "Pt", "Pt", "Pt", "Pt", "Pt", "Pt", "Pt", "Sc", "Sc", "Sc", "Pt", "Pt", "Te", "Te", "Be", "Te", "Te", "Te", "Te", "Te", "Be", "Be", "Be", "Be", "Be", "Be", "Te", "Te", "Te", "Te", "Te", "Te", "Be", "Be", "Be", "Te", "Te", "Te", "Be", "Be", "Be", "Te", "Te", "Te", "Be", "Be", "Be", "Te", "Te", "Te", "Be", "Be", "Be", "Te", "Te", "Te", "Be", "Be", "Be", "Te", "Te", "Te", "Be", "Be", "Be", "Te", "Te", "Te", "Be", "Be", "Be", "Te", "Te", "Te", "Be", "Be", "Be", "Be", "Be", "Te", "Be", "Te", "Te", "Te", "Te", "Sc", "Te", "Pt", "Be", "Pt", "Sc", "Sc", "Sc", "Be", "Pt", "Pt", "Pt", "Pt", "Pt", "Pt", "Pt", "Pt", "Sc", "Pt", "Pt", "Sc", "Sc", "Pt", "Pt", "Pt", "Pt", "Pt", "Pt", "Sc", "Pt", "Sc", "Pt", "Sc", "Pt", "Pt", "Pt", "Pt", "Pt", "Pt", "Pt"], "cartesian_positions_angstrom": [[-5.357, 7.612, -17.316], [-4.017, 3.881, -17.318], [-2.678, 8.587, -17.255], [-1.32, 4.808, -17.246], [-0.033, 1.005, -17.241], [1.318, 5.722, -17.21], [-4.687, 9.944, -15.872], [0.654, 3.325, -15.858], [-3.36, 6.261, -15.863], [-0.722, 7.181, -15.835], [-1.965, 2.455, -15.819], [-6.074, 5.282, -15.828], [-4.085, 3.86, -14.567], [-1.203, 4.807, -14.501], [-0.101, 0.878, -14.424], [-2.742, 8.647, -14.409], [-5.542, 7.616, -14.334], [1.746, 4.545, -13.71], [0.835, 7.125, -13.662], [-3.887, 5.998, -13.124], [-6.001, 8.452, -12.197], [-4.005, 10.182, -12.133], [-0.221, 3.996, -11.895], [-1.946, 7.181, -10.111], [1.942, 7.094, -10.051], [-5.988, 7.131, -10.056], [3.933, 5.756, -9.971], [-0.028, 5.65, -9.969], [-3.911, 6.027, -9.589], [-2.005, 8.474, -8.047], [-1.998, 2.775, -8.042], [-6.009, 8.538, -8.005], [-3.988, 9.923, -8.019], [-3.992, 4.238, -8.01], [-0.023, 4.229, -7.979], [-2.001, 7.075, -6.004], [-6.004, 7.075, -6.004], [-2.001, 1.415, -6.004], [-4.002, 5.66, -6.004], [-8.005, 5.66, -6.004], [0.0, 5.66, -6.004], [-4.002, 4.245, -4.002], [-4.002, 9.905, -4.002], [0.0, 4.245, -4.002], [-2.001, 8.49, -4.002], [-6.004, 8.49, -4.002], [-2.001, 2.83, -4.002], [-2.001, 7.075, -2.001], [-6.004, 7.075, -2.001], [-2.001, 1.415, -2.001], [-4.002, 5.66, -2.001], [-8.005, 5.66, -2.001], [0.0, 5.66, -2.001], [-4.002, 4.245, 0.0], [-4.002, 9.905, 0.0], [0.0, 4.245, 0.0], [-2.001, 8.49, 0.0], [-6.004, 8.49, 0.0], [-2.001, 2.83, 0.0], [-2.001, 7.075, 2.001], [-6.004, 7.075, 2.001], [-2.001, 1.415, 2.001], [-4.002, 5.66, 2.001], [-8.005, 5.66, 2.001], [0.0, 5.66, 2.001], [-4.002, 4.245, 4.002], [-4.002, 9.905, 4.002], [0.0, 4.245, 4.002], [-2.001, 8.49, 4.002], [-6.004, 8.49, 4.002], [-2.001, 2.83, 4.002], [-2.001, 7.075, 6.004], [-6.004, 7.075, 6.004], [-2.001, 1.415, 6.004], [-4.002, 5.66, 6.004], [-8.005, 5.66, 6.004], [0.0, 5.66, 6.004], [-4.005, 4.175, 7.959], [-4.002, 9.935, 8.002], [-0.003, 4.266, 8.048], [-5.999, 8.55, 7.967], [-2.042, 8.482, 8.014], [-1.975, 2.775, 8.058], [-4.007, 5.622, 9.853], [3.908, 5.813, 9.915], [-6.002, 7.121, 9.942], [0.113, 5.699, 10.079], [-2.006, 7.06, 10.026], [1.991, 7.216, 10.138], [-3.924, 10.23, 12.019], [-4.247, 4.402, 12.072], [-4.073, 7.419, 12.009], [-0.019, 4.637, 12.34], [2.204, 4.669, 13.878], [-3.226, 3.797, 14.192], [-4.024, 6.038, 14.21], [-2.542, 10.263, 14.544], [-1.192, 6.319, 14.562], [0.075, 2.753, 14.587], [-4.981, 8.44, 14.659], [1.453, 7.333, 14.792], [-0.612, 8.802, 15.901], [3.484, 5.925, 15.93], [-3.197, 7.929, 15.916], [-1.892, 4.109, 15.973], [-5.973, 6.953, 15.957], [0.742, 4.987, 16.05], [-2.551, 10.195, 17.356], [-3.916, 5.506, 17.344], [-1.261, 6.419, 17.38], [0.094, 2.638, 17.398], [-5.228, 9.274, 17.407], [1.43, 7.368, 17.447], [-0.58, 8.789, 18.782], [-1.923, 4.073, 18.807], [-5.895, 6.891, 18.792], [-3.242, 7.828, 18.779], [0.759, 5.002, 18.826], [3.453, 5.949, 18.805], [-2.569, 10.19, 20.196], [-3.917, 5.485, 20.208], [0.094, 2.646, 20.208], [-5.229, 9.253, 20.191], [-1.245, 6.433, 20.204], [1.423, 7.371, 20.206], [-3.242, 7.837, 21.631], [-0.58, 8.781, 21.608], [3.436, 5.956, 21.625], [-5.899, 6.902, 21.623], [-1.919, 4.069, 21.607], [0.75, 5.007, 21.605]]}, "structure_relaxed_in_r2scan": {"lattice_angstrom": [[4.002, 5.66, 0.0], [-8.005, 5.66, 0.0], [-5.218, -0.24, 40.271]], "species": ["Sc", "Sc", "Pt", "Pt", "Pt", "Sc", "Pt", "Pt", "Pt", "Pt", "Pt", "Pt", "Pt", "Sc", "Sc", "Sc", "Pt", "Pt", "Te", "Te", "Be", "Te", "Te", "Te", "Te", "Te", "Be", "Be", "Be", "Be", "Be", "Be", "Te", "Te", "Te", "Te", "Te", "Te", "Be", "Be", "Be", "Te", "Te", "Te", "Be", "Be", "Be", "Te", "Te", "Te", "Be", "Be", "Be", "Te", "Te", "Te", "Be", "Be", "Be", "Te", "Te", "Te", "Be", "Be", "Be", "Te", "Te", "Te", "Be", "Be", "Be", "Te", "Te", "Te", "Be", "Be", "Be", "Te", "Te", "Te", "Be", "Be", "Be", "Be", "Be", "Te", "Be", "Te", "Te", "Te", "Te", "Sc", "Te", "Pt", "Be", "Pt", "Sc", "Sc", "Sc", "Be", "Pt", "Pt", "Pt", "Pt", "Pt", "Pt", "Pt", "Pt", "Sc", "Pt", "Pt", "Sc", "Sc", "Pt", "Pt", "Pt", "Pt", "Pt", "Pt", "Sc", "Pt", "Sc", "Pt", "Sc", "Pt", "Pt", "Pt", "Pt", "Pt", "Pt", "Pt"], "cartesian_positions_angstrom": [[-5.365, 7.593, -17.318], [-4.027, 3.867, -17.314], [-2.692, 8.561, -17.25], [-1.328, 4.808, -17.228], [-0.045, 1.01, -17.253], [1.303, 5.728, -17.24], [-4.717, 9.939, -15.889], [0.655, 3.317, -15.87], [-3.38, 6.249, -15.84], [-0.736, 7.155, -15.815], [-1.983, 2.454, -15.828], [-6.095, 5.266, -15.837], [-4.114, 3.859, -14.574], [-1.219, 4.76, -14.495], [-0.086, 0.854, -14.429], [-2.776, 8.661, -14.434], [-5.558, 7.59, -14.373], [1.743, 4.516, -13.726], [0.854, 7.141, -13.66], [-3.837, 6.022, -13.141], [-5.982, 8.441, -12.209], [-3.996, 10.192, -12.116], [-0.202, 4.023, -11.867], [-1.932, 7.174, -10.085], [1.96, 7.088, -10.024], [-5.976, 7.128, -10.053], [3.955, 5.756, -9.954], [-0.018, 5.667, -9.939], [-3.909, 6.024, -9.56], [-2.001, 8.477, -8.028], [-1.988, 2.79, -8.023], [-5.999, 8.53, -7.997], [-3.984, 9.921, -8.018], [-3.989, 4.233, -8.001], [-0.009, 4.226, -7.976], [-2.001, 7.075, -6.004], [-6.004, 7.075, -6.004], [-2.001, 1.415, -6.004], [-4.002, 5.66, -6.004], [-8.005, 5.66, -6.004], [0.0, 5.66, -6.004], [-4.002, 4.245, -4.002], [-4.002, 9.905, -4.002], [0.0, 4.245, -4.002], [-2.001, 8.49, -4.002], [-6.004, 8.49, -4.002], [-2.001, 2.83, -4.002], [-2.001, 7.075, -2.001], [-6.004, 7.075, -2.001], [-2.001, 1.415, -2.001], [-4.002, 5.66, -2.001], [-8.005, 5.66, -2.001], [0.0, 5.66, -2.001], [-4.002, 4.245, 0.0], [-4.002, 9.905, 0.0], [0.0, 4.245, 0.0], [-2.001, 8.49, 0.0], [-6.004, 8.49, 0.0], [-2.001, 2.83, 0.0], [-2.001, 7.075, 2.001], [-6.004, 7.075, 2.001], [-2.001, 1.415, 2.001], [-4.002, 5.66, 2.001], [-8.005, 5.66, 2.001], [0.0, 5.66, 2.001], [-4.002, 4.245, 4.002], [-4.002, 9.905, 4.002], [0.0, 4.245, 4.002], [-2.001, 8.49, 4.002], [-6.004, 8.49, 4.002], [-2.001, 2.83, 4.002], [-2.001, 7.075, 6.004], [-6.004, 7.075, 6.004], [-2.001, 1.415, 6.004], [-4.002, 5.66, 6.004], [-8.005, 5.66, 6.004], [0.0, 5.66, 6.004], [-4.004, 4.178, 7.97], [-4.005, 9.921, 8.002], [-0.002, 4.259, 8.04], [-6.003, 8.537, 7.961], [-2.036, 8.481, 8.004], [-1.974, 2.775, 8.046], [-4.01, 5.642, 9.831], [3.901, 5.78, 9.911], [-6.026, 7.114, 9.952], [0.124, 5.684, 10.052], [-1.998, 7.052, 10.021], [1.998, 7.204, 10.118], [-3.935, 10.174, 12.022], [-4.222, 4.376, 12.08], [-4.076, 7.378, 11.988], [0.012, 4.624, 12.312], [2.217, 4.676, 13.88], [-3.218, 3.812, 14.2], [-4.012, 6.031, 14.206], [-2.527, 10.253, 14.55], [-1.194, 6.324, 14.558], [0.092, 2.756, 14.593], [-4.977, 8.43, 14.648], [1.464, 7.361, 14.806], [-0.615, 8.795, 15.901], [3.49, 5.958, 15.907], [-3.206, 7.918, 15.919], [-1.887, 4.107, 15.972], [-5.966, 6.934, 15.949], [0.736, 5.024, 16.033], [-2.568, 10.205, 17.362], [-3.917, 5.504, 17.357], [-1.264, 6.432, 17.379], [0.112, 2.647, 17.379], [-5.235, 9.282, 17.384], [1.433, 7.386, 17.454], [-0.578, 8.803, 18.776], [-1.912, 4.084, 18.8], [-5.898, 6.907, 18.785], [-3.247, 7.85, 18.775], [0.752, 5.002, 18.808], [3.451, 5.948, 18.788], [-2.564, 10.208, 20.197], [-3.905, 5.498, 20.202], [0.09, 2.649, 20.2], [-5.237, 9.265, 20.179], [-1.242, 6.452, 20.19], [1.428, 7.375, 20.207], [-3.243, 7.856, 21.626], [-0.58, 8.8, 21.604], [3.446, 5.962, 21.615], [-5.892, 6.91, 21.622], [-1.919, 4.082, 21.603], [0.747, 5.006, 21.599]]}}], "notes_on_the_results": {"notes": ["in cells 1 and 2 the two interfaces together are rich in the semiconductor's anions, as the search could choose among a face's endings and add atoms; a real contact with fewer to draw on could have another barrier", "in 1 of its 2 cells the two crystals have mixed, so the interface isn't abrupt: the barrier there is that of the mixed layer found, and not of the contact's own crystal and face, and the interface energy includes the heat of that reaction, as far as this thin cell and short search let it go", "the search could add or remove atoms at the chemical potentials given, as if from a reservoir, and the interface energy includes what that gained; had the two crystals been their only source, with pure elements left over, the same cells would give 1.78 J/m², or less if those elements reacted in turn"]}, "run_times": ["structure search with the learned potential PET-MAD, 3 runs (86 to 144 atoms): 560 to 846 s each on 16 vCPUs (AMD EPYC).", "r²SCAN relaxation in our DFT code, 2 runs (86 to 131 atoms): 48 to 100 s each on 16 vCPUs (AMD EPYC).", "r²SCAN single point in our DFT code (86 atoms): 223 s on 16 vCPUs (AMD EPYC).", "r²SCAN single point in our DFT code (131 atoms): 192 s on 16 vCPUs (AMD EPYC)."]}